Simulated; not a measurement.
{"formula": "CaAg2S2", "space_group": "P-3m1", "property": "Seebeck coefficient against doping and temperature", "of": {"carriers": "electrons"}, "method": {"name": "Boltzmann equation at a constant relaxation time, on HSE06's bands with spin–orbit coupling, as our own script fitted them to its levels and r²SCAN's", "program": "The DFT code and BoltzTraP2 26.3.1", "known_error": "In our only tests with gaps over 1 eV in r²SCAN, on three oxides and TiCoSb, whose gaps reach 2.2 eV, it fell short of all 14 measured coefficients, typically by a third."}, "notes": ["BoltzTraP2 interpolated the bands from 129 k-points that symmetry leaves distinct, and misses further points near the edges by about 3 meV.", "Each mass is that of one parabolic band with as many electrons and the same conductivity or Seebeck coefficient.", "The values without an axis are for grains of all orientations side by side.", "While one sign of carrier conducts, the coefficient depends on how the relaxation time changes with energy, and not on its length. The second set of values has scattering in proportion to the density of states, which in doped crystals missed measurements by more, nearly always falling short, and sometimes had the wrong sign.", "The highest power factor is sought among the dopings of 10¹⁷ to 10²¹ per cm³ that give the coefficient the carriers' own sign, and leave the Fermi level within 0.5 eV of the gap.", "Doping only moves the Fermi level in the static crystal's bands, which is crude at 10²¹ per cm³. Phonon drag and polarons are left out, and whether the crystal can be so doped or so heated isn't calculated.", "The remaining notes are on the crystal's structure and ground state.", "r²SCAN puts Cu's and Ag's filled d levels too high, so such a compound's gap is typically 0.6 to 1.1 eV too narrow, and can close."], "caution": "Some of these results are doubtful; see the notes after them.", "structure": {"cell": {"a": 4.175, "c": 6.862}, "sites": [["Ag", "2d", "1/3", "2/3", 0.3811], ["Ca", "1a", 0, 0, 0], ["S", "2d", "1/3", "2/3", 0.7755]], "relaxed_in": "r²SCAN", "starting_structure": "a calculated one, made by putting other elements into a structure from the Materials Project or the Crystallography Open Database and relaxing it with the learned potential PET-OMat"}, "values": {"net_doping_per_cm3": [1e+18, 1e+19, 1e+20, 1e+21], "seebeck_coefficient_microvolt_per_K": {"300 K": [-299, -126, -34, null], "600 K": [-391, -202, -67, null], "900 K": [-446, -254, -98, null]}, "seebeck_coefficient_with_scattering_by_density_of_states_microvolt_per_K": {"300 K": [-249, -87, -14, null], "600 K": [-336, -152, -30, null], "900 K": [-388, -197, -49, null]}, "seebeck_coefficient_by_axis_microvolt_per_K": {"a": {"300 K": [-299, -125, -33, null], "600 K": [-389, -201, -66, null], "900 K": [-444, -252, -96, null]}, "c": {"300 K": [-300, -127, -35, null], "600 K": [-393, -204, -69, null], "900 K": [-449, -257, -100, null]}}, "conductivity_over_relaxation_time_1e18_per_ohm_m_s": {"300 K": [0.12, 1.2, 9.7, null], "600 K": [0.12, 1.1, 9.5, null], "900 K": [0.11, 1.1, 9.2, null]}, "conductivity_over_relaxation_time_by_axis_1e18_per_ohm_m_s": {"a": {"300 K": [0.11, 1.1, 8.5, null], "600 K": [0.1, 1.0, 8.3, null], "900 K": [0.098, 0.95, 8.0, null]}, "c": {"300 K": [0.15, 1.4, 12, null], "600 K": [0.14, 1.4, 12, null], "900 K": [0.13, 1.3, 11, null]}}, "fermi_level_above_the_conduction_band_bottom_eV": {"300 K": [-0.02, 0.07, 0.31, null], "600 K": [-0.1, 0.03, 0.3, null], "900 K": [-0.21, -0.02, 0.28, null]}, "conductivity_mass_in_electron_masses": {"300 K": [0.23, 0.24, 0.29, null], "600 K": [0.24, 0.25, 0.3, null], "900 K": [0.26, 0.26, 0.31, null]}, "seebeck_mass_in_electron_masses": {"300 K": [0.22, 0.22, 0.24, null], "600 K": [0.22, 0.23, 0.25, null], "900 K": [0.23, 0.23, 0.25, null]}, "highest_power_factor_over_relaxation_time_1e10_W_per_m_K2_s": {"300 K": 1.9, "600 K": 5.2, "900 K": 9.3}, "doping_at_that_power_factor_per_cm3": {"300 K": 9e+18, "600 K": 3e+19, "900 K": 5e+19}, "seebeck_coefficient_at_that_power_factor_microvolt_per_K": {"300 K": -130, "600 K": -135, "900 K": -136}, "gap_of_these_bands_eV": 1.84}, "ground_state": {"method": "r²SCAN", "program": "dft", "energy_above_hull_meV_per_atom": 21, "magnetic_order": "none"}, "notes_on_the_results": {"notes": ["The bands are r²SCAN's, corrected by a fit to HSE06's own levels at 51 k-points. Near the edges the fit misses a point that is left out of it by about 5 meV, on average.", "The bands have a gap of 1.84 eV, against a gap of 1.27 eV in r²SCAN with spin–orbit coupling.", "Within 0.3 eV of their bottom, the conduction bands have minima at Γ (one valley).", "A null Seebeck coefficient at one doping is where the Fermi level would lie over 0.5 eV beyond the gap, which wasn't calculated."]}, "run_times": {"this_property": ["r²SCAN+SOC single point with band energies, 2 runs (5 atoms, 144 k-points): 11 s (bands at 56 k-points) and 17 s (bands at 73 k-points) on 16 vCPUs (Intel Xeon).", "r²SCAN+SOC single point with band energies, 4 runs (5 atoms, 144 k-points): from 12 s (bands at 12 k-points) to 22 s (bands at 18 k-points) on 4 vCPUs (Intel Xeon), summing to 73 s.", "Gaussian-process model of a hybrid's correction to the bands, 3 runs: 1 s each on 4 vCPUs (Intel Xeon), summing to 3 s.", "HSE06+SOC single point with band energies, 2 runs (5 atoms, 75 k-points, light settings): 51 s (bands at 22 k-points) and 93 s (bands at 17 k-points) on 16 vCPUs (Intel Xeon).", "BoltzTraP2, band interpolation and Boltzmann transport (5 atoms, 6 bands, 129 irreducible k-points): 5 s on 4 vCPUs (Intel Xeon).", "BoltzTraP2, band interpolation and search for valleys (5 atoms, 6 bands, 129 irreducible k-points): 3 s on 4 vCPUs (Intel Xeon).", "Together these used 51 vCPU-minutes."]}}